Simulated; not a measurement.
{"material": "Tl(0001) on ZrO₂(111) (baddeleyite structure)", "family": "metal films on oxides and halides", "design": {"metal": "Tl(0001)", "substrate": "ZrO2(111)"}, "interface": "Tl(0001) on ZrO₂(111) (baddeleyite structure)", "metal_structure": "hcp", "model": "A clean film on a clean face, at 0 K. It is strained to a common cell with at least six of its atoms to a layer, and never to a smaller one or a multiple of that, even where the two lattices match, so it usually meets the face at many different sites. The work of adhesion is the work to part them, or twice the metal's surface energy if that is less. The contact angle follows from it by the Young–Dupré equation.", "method": "r²SCAN+rVV10 with PAW at 450 eV, in the DFT code. The learned potential PET-MAD searched for the face's reconstruction and the film's placing, and DFT relaxed the lowest that it found, with the ceramic's lower half held and the film's outer layers rigid. There is no dipole correction. Each material's crystal and surface energy, and an insulator's band edges, were calculated once beforehand, and aren't among this design's timed runs.", "check_against_measurements": {"summary": "The work of adhesion was compared with published wetting, mostly read at second hand (Harding 1970, Ogino 1973, Li 1992, Gladkikh 2015, and others). Nearly all is of liquid drops, whose works were divided by 0.78, the median ratio of the liquids' measured tensions to the calculated surface energies. On 46 pairs, changes were 0.73 J/m² off, against 0.84 for predicting none, but changes of substrate alone were no better than predicting none, and Fe, Co and Ni on silica came out about 1 J/m² too low. So the least change is supported only for a change of metal. A single contact angle, fitted to all pairs, does better, at 0.60. Pairs that reacted in the laboratory were left out, though some are allowed here, such as Ti on MgO. The angle was not scored, and the height and the barrier are unchecked. Three pairs that were found later, on Y₂O₃ and BaTiO₃, were missed by 0.4 to 0.6 J/m², and leave those figures nearly as they are. Only 16 of the listed crystals were compared, so the rest are unchecked, as are films of Sb, Bi and compounds.", "properties": {"work of adhesion": {"bar": "missed, with an error in a change of 0.73 J/m² where at most 0.45 was allowed, and 73% of signs right where 80% were needed", "least_change_taken_as_resolved": "0.8 J/m²"}}, "failed": {"a work of adhesion's change between two substrates": "an error in a change of 0.68 J/m², against a bar of 0.45 and 0.60 for predicting no change"}}, "warnings": ["A barrier below about 1 eV may be no barrier at all, since r²SCAN's Fermi level stops near its own conduction edge, which lies up to 0.8 eV below HSE06's."], "work_of_adhesion_J_per_m2": 0.46, "work_to_part_J_per_m2": 0.46, "work_to_part_before_sides_relax_J_per_m2": 0.48, "work_to_part_by_PET_MAD_J_per_m2": 0.24, "given_back_as_sides_relax_J_per_m2": {"film": 0.01, "ceramic": 0.01}, "contact_angle_degrees": 92, "metal_surface_energy_J_per_m2": 0.47, "ceramic_surface_energy_mean_of_both_faces_J_per_m2": 1.57, "first_layer_above_highest_ceramic_atom_angstrom": 2.41, "first_layer_to_nearest_ceramic_atom": {"Tl–O": {"least_angstrom": 2.58, "mean_angstrom": 2.97, "film_atoms": 14, "film_atoms_near_the_least": 7, "near_means_within_angstrom": 0.35}, "Tl–Zr": {"least_angstrom": 3.67, "mean_angstrom": 3.87, "film_atoms": 14, "film_atoms_near_the_least": 12, "near_means_within_angstrom": 0.35}}, "in_the_top_angstrom_of_a_cell_of_the_bare_face": "4 O and 1 Zr", "area_angstrom2": 148.3, "film_principal_strains": [0.0506, -0.0439], "angle_as_laid_between_film_shortest_in_plane_bond_and_face_shortest_repeat_degrees": 0.0, "k_mesh": [4, 2, 1], "electron_barrier_with_HSE06_edges_eV": 0.89, "ceramic_HSE06_gap_on_its_mesh_eV": 5.23, "barrier_range_over_the_middle_atoms_eV": 0.84, "barrier_definition": "The bulk's HSE06 conduction edge, lined up on the electrostatic potential at the slab's middle atoms, less the slab's r²SCAN+rVV10 Fermi level. The range is the span of those atoms' line-ups. That span is between single sites of a thin, relaxed slab, and isn't the mean's error. In 173 test designs the innermost atoms alone moved the mean by at most about 0.25 eV.", "bulk_HSE06_and_r2SCAN_edges_seconds_on_16_CPUs": 103, "crystals": ["ZrO₂ is indexed in P21/c, with a = 5.131 Å, b = 5.232 Å, c = 5.290 Å, β = 99.2°, as DFT relaxed it."], "structure_relaxed_by_PET_MAD": {"cell_angstrom": [[7.328, 0.0, 0.0], [-2.103, 20.23, 0.0], [0.0, 0.0, 29.981]], "elements": ["O", "O", "O", "O", "O", "O", "O", "O", "O", "O", "O", "O", "Zr", "Zr", "Zr", "Zr", "Zr", "Zr", "Zr", "Zr", "Zr", "Zr", "Zr", "Zr", "O", "O", "O", "O", "O", "O", "O", "O", "O", "O", "O", "O", "O", "O", "O", "O", "O", "O", "O", "O", "O", "O", "O", "O", "Zr", "Zr", "Zr", "Zr", "Zr", "Zr", "Zr", "Zr", "Zr", "Zr", "Zr", "Zr", "O", "O", "O", "O", "O", "O", "O", "O", "O", "O", "O", "O", "O", "O", "O", "O", "O", "O", "O", "O", "O", "O", "O", "O", "Zr", "Zr", "Zr", "Zr", "Zr", "Zr", "Zr", "Zr", "Zr", "Zr", "Zr", "Zr", "O", "O", "O", "O", "O", "O", "O", "O", "O", "O", "O", "O", "Tl", "Tl", "Tl", "Tl", "Tl", "Tl", "Tl", "Tl", "Tl", "Tl", "Tl", "Tl", "Tl", "Tl", "Tl", "Tl", "Tl", "Tl", "Tl", "Tl", "Tl", "Tl", "Tl", "Tl", "Tl", "Tl", "Tl", "Tl", "Tl", "Tl", "Tl", "Tl", "Tl", "Tl", "Tl", "Tl", "Tl", "Tl", "Tl", "Tl", "Tl", "Tl", "Tl", "Tl", "Tl", "Tl", "Tl", "Tl", "Tl", "Tl", "Tl", "Tl", "Tl", "Tl", "Tl", "Tl"], "positions_angstrom": [[3.321, 3.567, 5.5], [0.177, 10.31, 5.5], [4.361, 17.054, 5.5], [6.253, 2.902, 5.769], [3.109, 9.646, 5.769], [-0.035, 16.389, 5.769], [1.007, 5.459, 5.839], [5.191, 12.203, 5.839], [2.047, 18.946, 5.839], [4.826, 6.27, 6.024], [1.682, 13.013, 6.024], [-1.461, 19.757, 6.024], [2.987, 5.273, 6.437], [-0.157, 12.016, 6.437], [4.027, 18.76, 6.437], [6.577, 4.881, 6.503], [3.433, 11.625, 6.503], [0.289, 18.368, 6.503], [4.346, 2.312, 6.693], [1.203, 9.055, 6.693], [5.387, 15.798, 6.693], [0.361, 1.599, 6.773], [4.546, 8.342, 6.773], [1.402, 15.086, 6.773], [5.783, 0.697, 7.093], [2.639, 7.441, 7.093], [-0.505, 14.184, 7.093], [2.43, 1.574, 7.156], [-0.713, 8.318, 7.156], [3.471, 15.061, 7.156], [4.626, 4.116, 7.619], [1.482, 10.86, 7.619], [-1.661, 17.603, 7.619], [0.308, 3.471, 7.751], [4.493, 10.214, 7.751], [1.349, 16.958, 7.751], [-0.534, 5.826, 8.326], [3.65, 12.57, 8.326], [0.506, 19.313, 8.326], [2.45, 5.175, 8.499], [-0.694, 11.918, 8.499], [3.491, 18.662, 8.499], [0.43, 0.945, 8.73], [4.614, 7.689, 8.73], [1.47, 14.432, 8.73], [4.364, 1.859, 8.908], [1.22, 8.602, 8.908], [5.405, 15.346, 8.908], [2.452, 0.882, 9.282], [-0.692, 7.625, 9.282], [3.492, 14.368, 9.282], [5.877, 0.402, 9.359], [2.733, 7.146, 9.359], [-0.41, 13.889, 9.359], [0.571, 4.445, 9.516], [4.755, 11.188, 9.516], [1.612, 17.932, 9.516], [3.998, 3.96, 9.63], [0.856, 10.709, 9.628], [5.039, 17.446, 9.63], [2.145, 2.977, 10.002], [6.33, 9.719, 10.0], [3.182, 16.463, 10.001], [6.029, 3.908, 10.2], [2.885, 10.648, 10.2], [-0.259, 17.393, 10.202], [0.856, 6.41, 10.402], [5.041, 13.152, 10.401], [1.899, 19.898, 10.402], [3.826, 5.766, 10.588], [0.683, 12.508, 10.586], [4.868, 19.253, 10.585], [6.15, 1.379, 11.168], [3.002, 8.119, 11.172], [-0.146, 14.865, 11.17], [1.818, 0.731, 11.292], [6.001, 7.476, 11.295], [2.857, 14.218, 11.292], [4.029, 3.289, 11.798], [0.882, 10.03, 11.796], [5.063, 16.774, 11.794], [0.699, 4.148, 11.83], [4.885, 10.887, 11.824], [1.74, 17.636, 11.831], [6.099, 3.236, 12.133], [2.952, 9.99, 12.137], [-0.194, 16.731, 12.14], [2.119, 2.536, 12.194], [6.299, 9.291, 12.183], [3.149, 16.026, 12.19], [5.116, 20.193, 12.376], [4.067, 6.712, 12.381], [0.921, 13.464, 12.381], [0.329, 6.298, 12.435], [4.526, 13.045, 12.438], [1.375, 19.788, 12.44], [5.832, 5.322, 12.882], [2.694, 12.059, 12.884], [-0.459, 18.812, 12.879], [2.303, 6.146, 13.113], [-0.837, 12.889, 13.102], [3.354, 19.641, 13.11], [0.224, 1.944, 13.162], [4.407, 8.689, 13.16], [1.261, 15.433, 13.159], [3.149, 1.268, 13.427], [0.002, 8.012, 13.426], [4.19, 14.754, 13.427], [1.883, 22.911, 16.019], [5.549, 22.956, 16.062], [3.704, 25.833, 16.113], [1.891, 28.76, 16.051], [7.426, 25.856, 15.971], [5.535, 28.727, 16.006], [3.722, 31.624, 16.11], [1.827, 34.532, 16.076], [7.394, 31.615, 15.973], [5.503, 34.476, 16.151], [3.642, 37.366, 16.068], [3.746, 20.017, 16.033], [7.254, 37.371, 16.167], [7.407, 20.064, 16.19], [2.02, 20.53, 18.954], [5.65, 20.559, 18.99], [3.777, 23.424, 18.968], [1.915, 26.295, 18.962], [7.468, 23.41, 18.946], [5.603, 26.286, 18.941], [3.716, 29.17, 18.964], [1.849, 32.062, 18.94], [7.386, 29.18, 18.968], [5.547, 32.054, 18.937], [3.669, 34.964, 18.973], [1.818, 37.87, 18.948], [7.325, 34.98, 18.994], [5.44, 37.875, 18.975], [1.966, 22.747, 21.722], [5.63, 22.747, 21.722], [3.759, 25.637, 21.722], [1.888, 28.527, 21.722], [7.423, 25.637, 21.722], [5.552, 28.527, 21.722], [3.682, 31.417, 21.722], [1.811, 34.307, 21.722], [7.346, 31.417, 21.722], [5.475, 34.307, 21.722], [3.604, 37.197, 21.722], [3.837, 19.857, 21.722], [7.268, 37.197, 21.722], [7.501, 19.857, 21.722], [1.992, 20.82, 24.481], [5.656, 20.82, 24.481], [3.785, 23.71, 24.481], [1.914, 26.6, 24.481], [7.449, 23.71, 24.481], [5.578, 26.6, 24.481], [3.707, 29.49, 24.481], [1.837, 32.38, 24.481], [7.372, 29.49, 24.481], [5.501, 32.38, 24.481], [3.63, 35.27, 24.481], [1.759, 38.16, 24.481], [7.294, 35.27, 24.481], [5.423, 38.16, 24.481]]}, "structure_relaxed_by_DFT": {"cell_angstrom": [[7.328, 0.0, 0.0], [-2.103, 20.23, 0.0], [0.0, 0.0, 29.981]], "elements": ["O", "O", "O", "O", "O", "O", "O", "O", "O", "O", "O", "O", "Zr", "Zr", "Zr", "Zr", "Zr", "Zr", "Zr", "Zr", "Zr", "Zr", "Zr", "Zr", "O", "O", "O", "O", "O", "O", "O", "O", "O", "O", "O", "O", "O", "O", "O", "O", "O", "O", "O", "O", "O", "O", "O", "O", "Zr", "Zr", "Zr", "Zr", "Zr", "Zr", "Zr", "Zr", "Zr", "Zr", "Zr", "Zr", "O", "O", "O", "O", "O", "O", "O", "O", "O", "O", "O", "O", "O", "O", "O", "O", "O", "O", "O", "O", "O", "O", "O", "O", "Zr", "Zr", "Zr", "Zr", "Zr", "Zr", "Zr", "Zr", "Zr", "Zr", "Zr", "Zr", "O", "O", "O", "O", "O", "O", "O", "O", "O", "O", "O", "O", "Tl", "Tl", "Tl", "Tl", "Tl", "Tl", "Tl", "Tl", "Tl", "Tl", "Tl", "Tl", "Tl", "Tl", "Tl", "Tl", "Tl", "Tl", "Tl", "Tl", "Tl", "Tl", "Tl", "Tl", "Tl", "Tl", "Tl", "Tl", "Tl", "Tl", "Tl", "Tl", "Tl", "Tl", "Tl", "Tl", "Tl", "Tl", "Tl", "Tl", "Tl", "Tl", "Tl", "Tl", "Tl", "Tl", "Tl", "Tl", "Tl", "Tl", "Tl", "Tl", "Tl", "Tl", "Tl", "Tl"], "positions_angstrom": [[3.321, 3.567, 5.5], [0.177, 10.31, 5.5], [4.361, 17.054, 5.5], [6.253, 2.902, 5.769], [3.109, 9.646, 5.769], [-0.035, 16.389, 5.769], [1.007, 5.459, 5.839], [5.191, 12.203, 5.839], [2.047, 18.946, 5.839], [4.826, 6.27, 6.024], [1.682, 13.013, 6.024], [-1.461, 19.757, 6.024], [2.987, 5.273, 6.437], [-0.157, 12.016, 6.437], [4.027, 18.76, 6.437], [6.577, 4.881, 6.503], [3.433, 11.625, 6.503], [0.289, 18.368, 6.503], [4.346, 2.312, 6.693], [1.203, 9.055, 6.693], [5.387, 15.798, 6.693], [0.361, 1.599, 6.773], [4.546, 8.342, 6.773], [1.402, 15.086, 6.773], [5.783, 0.697, 7.093], [2.639, 7.441, 7.093], [-0.505, 14.184, 7.093], [2.43, 1.574, 7.156], [-0.713, 8.318, 7.156], [3.471, 15.061, 7.156], [4.626, 4.116, 7.619], [1.482, 10.86, 7.619], [-1.661, 17.603, 7.619], [0.308, 3.471, 7.751], [4.493, 10.214, 7.751], [1.349, 16.958, 7.751], [-0.534, 5.826, 8.326], [3.65, 12.57, 8.326], [0.506, 19.313, 8.326], [2.45, 5.175, 8.499], [-0.694, 11.918, 8.499], [3.491, 18.662, 8.499], [0.43, 0.945, 8.73], [4.614, 7.689, 8.73], [1.47, 14.432, 8.73], [4.364, 1.859, 8.908], [1.22, 8.602, 8.908], [5.405, 15.346, 8.908], [2.452, 0.882, 9.282], [-0.692, 7.625, 9.282], [3.492, 14.368, 9.282], [5.877, 0.402, 9.359], [2.733, 7.146, 9.359], [-0.41, 13.889, 9.359], [0.571, 4.445, 9.516], [4.755, 11.188, 9.516], [1.612, 17.932, 9.516], [4.01, 3.961, 9.654], [0.867, 10.709, 9.656], [5.052, 17.448, 9.658], [2.142, 2.98, 9.983], [6.328, 9.724, 9.985], [3.183, 16.468, 9.984], [6.031, 3.898, 10.17], [2.886, 10.643, 10.171], [-0.256, 17.386, 10.172], [0.861, 6.403, 10.374], [5.046, 13.146, 10.374], [1.902, 19.893, 10.377], [3.848, 5.77, 10.553], [0.704, 12.515, 10.556], [4.887, 19.259, 10.556], [6.155, 1.38, 11.138], [3.008, 8.123, 11.137], [-0.14, 14.868, 11.138], [1.839, 0.738, 11.267], [6.024, 7.483, 11.268], [2.883, 14.228, 11.268], [4.036, 3.278, 11.752], [0.893, 10.024, 11.758], [5.076, 16.771, 11.754], [0.68, 4.132, 11.79], [4.865, 10.875, 11.785], [1.723, 17.624, 11.788], [6.103, 3.218, 12.138], [2.962, 9.97, 12.142], [-0.181, 16.713, 12.148], [2.128, 2.551, 12.188], [6.314, 9.306, 12.19], [3.167, 16.043, 12.195], [5.143, 20.179, 12.379], [4.098, 6.7, 12.372], [0.95, 13.45, 12.381], [0.33, 6.285, 12.424], [4.528, 13.036, 12.432], [1.378, 19.777, 12.438], [5.804, 5.323, 12.808], [2.668, 12.071, 12.813], [-0.476, 18.815, 12.816], [2.312, 6.128, 13.012], [-0.83, 12.869, 13.014], [3.357, 19.614, 13.023], [0.236, 1.921, 13.118], [4.418, 8.666, 13.115], [1.276, 15.416, 13.114], [3.159, 1.266, 13.385], [0.014, 7.999, 13.375], [4.208, 14.753, 13.382], [1.985, 22.811, 15.7], [5.641, 22.871, 15.832], [3.773, 25.75, 15.798], [1.904, 28.678, 15.845], [7.466, 25.754, 15.727], [5.602, 28.666, 15.887], [3.71, 31.541, 15.667], [1.758, 34.435, 15.938], [7.367, 31.563, 15.633], [5.419, 34.422, 15.899], [3.561, 37.28, 15.69], [3.803, 19.948, 15.834], [7.215, 37.319, 15.79], [7.426, 19.967, 15.914], [2.039, 20.581, 18.566], [5.686, 20.621, 18.626], [3.816, 23.483, 18.569], [1.973, 26.364, 18.573], [7.553, 23.487, 18.554], [5.648, 26.333, 18.57], [3.746, 29.257, 18.586], [1.878, 32.098, 18.53], [7.419, 29.271, 18.627], [5.533, 32.098, 18.5], [3.658, 35.04, 18.608], [1.818, 37.905, 18.521], [7.272, 35.044, 18.624], [5.434, 37.924, 18.536], [1.989, 22.734, 21.221], [5.653, 22.734, 21.221], [3.782, 25.624, 21.221], [1.911, 28.514, 21.221], [7.446, 25.624, 21.221], [5.575, 28.514, 21.221], [3.705, 31.405, 21.221], [1.834, 34.295, 21.221], [7.369, 31.405, 21.221], [5.498, 34.295, 21.221], [3.627, 37.185, 21.221], [3.86, 19.844, 21.221], [7.291, 37.185, 21.221], [7.524, 19.844, 21.221], [2.015, 20.808, 23.979], [5.679, 20.808, 23.979], [3.808, 23.698, 23.979], [1.937, 26.588, 23.979], [7.472, 23.698, 23.979], [5.601, 26.588, 23.979], [3.73, 29.478, 23.979], [1.86, 32.368, 23.979], [7.394, 29.478, 23.979], [5.524, 32.368, 23.979], [3.653, 35.258, 23.979], [1.782, 38.148, 23.979], [7.317, 35.258, 23.979], [5.446, 38.148, 23.979]]}, "run_times": ["search of a film's placings with PET-MAD (164 atoms): 131 s on 16 vCPUs (Intel Xeon).", "r²SCAN+rVV10 relaxation of a slab, 5 runs (56 to 164 atoms): 97 to 959 s each on 16 vCPUs (AMD EPYC).", "r²SCAN+rVV10 levels of a slab (164 atoms): 238 s on 16 vCPUs (Intel Xeon)."]}